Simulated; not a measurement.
{"material": "amorphous Si₅₂Ti₂₅B₁₄Ge₉ oxide", "family": "silicate glasses and oxynitrides", "design": {"base": "Si", "second": "Ge", "second_percent": 9, "third": "B", "third_percent": 14, "fourth": "Ti", "fourth_percent": 25, "nitrogen": 0}, "nominal_atomic_percent": {"B": 4.78, "Ge": 3.07, "O": 65.87, "Si": 17.75, "Ti": 8.53}, "method": "One cell of this glass, which learned potentials quenched from the melt and DFT then relaxed. One cell's values scatter about the glass's. Springs kept the hot anions from pairing. So fast a quench leaves more disorder than a real glass has, and the composition may really crystallise or unmix. VASP then calculated the cells in r²SCAN+rVV10 at one k-point, without spin. A cell counts as relaxed if no force is over 0.15 eV/Å. A learned potential proposes how the ions follow a strain or a field, and directions in which it slides are pinned. That can leave one cell's modulus a fifth too high. The moduli are Voigt's averages, an upper bound. Neighbours are counted within 1.32 times the cation's usual distance to its three nearest anions, and their means are over the cations. The mean bond length averages each kind of bond's median. The formation energy is from the elements' crystals and molecules, whose runs had their own cutoff and k-meshes, with no correction. The electrons' responses are plain r²SCAN's. The spectrum is of independent electrons on a finer mesh, with the empty bands raised by HSE06's shift. Tauc's line is fitted where α is 30,000 to 200,000 per cm, and no gap is given where it ends well below the cells' lowest transitions. The index is at 633 nm, from ε∞ in a finite field, with that spectrum's dispersion.", "check_against_measurements": {"summary": "Against measurements on dense films and bulk glasses of oxides and oxynitrides, this method's mean error, and its root-mean-square error in a change, were: density 1% low and 5% (45 cases); Young's modulus 18% low and 21% (29 cases); index 1% high and 3% (34 cases); dielectric constant κ 3% low and 37% (76 cases); Tauc gap 13% low and 23% (31 cases, and 1 with no value). Over amorphous materials of all sorts, they were 1% high and 2% for 50 bond lengths, and 1% high and 13% for 53 coordination numbers. No formation energy or thermal conductivity was compared.", "properties": {"density": {"bar": "met", "least_change_taken_as_resolved": "12%"}, "Young's modulus": {"bar": "missed, with an error in a change of 21% (23% among films), against a bar of 11% and 64% for predicting no change", "least_change_taken_as_resolved": "26%"}, "refractive index": {"bar": "missed, with an error in a change of 4.1% among films, against a bar of 3.5% and 19% for predicting no change", "least_change_taken_as_resolved": "7%"}, "dielectric constant κ": {"bar": "missed, with an error in a change of 37% (45% among films), against a bar of 15% and 90% for predicting no change", "least_change_taken_as_resolved": "57%"}, "Tauc gap": {"bar": "missed, with an error in a change of 23%, against a bar of 9% and 39% for predicting no change", "least_change_taken_as_resolved": "26%"}, "mean bond length": {"bar": "missed, with an error in a change of 2.7% among films, against a bar of 2% and 22% for predicting no change", "least_change_taken_as_resolved": "4%"}, "mean coordination number": {"bar": "missed, with an error in a change of 13% (15% among films), against a bar of 10% and 69% for predicting no change", "least_change_taken_as_resolved": "17%"}}}, "atoms_in_the_cell": {"B": 6, "Ge": 3, "O": 67, "Si": 18, "Ti": 8}, "density_g_per_cm3": 2.656, "youngs_modulus_gpa": 59.718, "mean_coordination": 4.0, "mean_bond_length_angstrom": 1.661, "formation_energy_ev_per_atom": -2.849, "static_dielectric_constant": 5.747, "refractive_index": 1.657, "tauc_gap_ev": 4.582, "bulk_modulus_gpa": 42.395, "shear_modulus_gpa": 23.6, "electronic_dielectric_constant": 2.679, "hse06_gap_between_levels_at_gamma_ev": 4.222, "failures": [], "structure_from_the_learned_potential": {"cubic_cell_side_angstrom": 11.171, "positions_angstrom": {"B": [[3.559, 10.98, 9.108], [9.736, 8.7, 0.999], [5.669, 3.52, 10.311], [2.708, 6.368, 7.872], [3.865, 1.639, 3.024], [4.096, 4.004, 2.859]], "Ge": [[7.93, 1.952, 10.718], [5.952, 10.428, 10.345], [7.119, 8.582, 1.098]], "O": [[2.053, 3.033, 8.08], [1.15, 11.032, 0.177], [3.41, 5.579, 8.725], [9.835, 7.323, 8.774], [6.909, 2.0, 7.037], [5.833, 4.448, 6.815], [9.163, 3.488, 3.467], [1.152, 8.844, 5.883], [0.792, 8.547, 8.503], [0.552, 1.019, 8.843], [1.414, 6.037, 7.568], [2.743, 4.226, 5.827], [8.026, 1.15, 1.229], [3.24, 1.1, 9.322], [7.219, 9.959, 2.195], [6.626, 6.352, 3.884], [9.624, 1.211, 10.499], [7.029, 9.03, 10.578], [4.808, 10.457, 9.023], [9.629, 10.039, 1.189], [10.912, 8.157, 0.509], [8.251, 2.961, 9.245], [8.7, 7.84, 1.235], [2.181, 6.35, 4.321], [4.878, 9.928, 0.551], [8.071, 8.388, 4.716], [3.229, 10.435, 6.298], [10.298, 10.075, 9.422], [5.904, 7.415, 1.603], [10.412, 9.912, 4.457], [0.765, 6.132, 10.454], [1.702, 10.798, 4.187], [8.179, 0.255, 5.678], [2.092, 1.63, 5.835], [3.424, 7.861, 2.47], [9.18, 0.58, 3.171], [6.828, 6.883, 6.387], [9.247, 2.8, 6.092], [2.31, 8.645, 0.101], [5.934, 6.285, 8.771], [3.986, 0.881, 4.16], [8.105, 5.145, 7.802], [4.658, 2.765, 2.877], [4.998, 4.675, 10.678], [8.92, 5.802, 5.094], [6.984, 0.57, 10.004], [2.759, 4.097, 3.217], [1.342, 6.37, 1.809], [9.616, 9.251, 7.017], [0.399, 4.378, 4.66], [8.98, 3.322, 0.762], [8.447, 5.337, 10.391], [6.465, 2.925, 0.039], [4.327, 2.351, 6.827], [5.484, 3.07, 9.031], [1.642, 2.555, 10.74], [4.342, 7.18, 10.637], [7.446, 5.294, 1.664], [0.1, 2.037, 2.01], [4.824, 5.111, 2.488], [2.975, 1.328, 2.034], [0.982, 8.443, 3.265], [10.11, 5.632, 1.224], [9.282, 0.836, 7.865], [2.501, 10.09, 8.967], [3.247, 7.557, 7.411], [10.387, 4.519, 8.738]], "Si": [[2.803, 0.34, 5.137], [5.689, 2.95, 7.446], [0.78, 9.505, 4.447], [8.406, 1.525, 6.681], [2.802, 2.841, 6.654], [6.641, 5.704, 7.45], [8.719, 4.927, 0.754], [7.668, 6.849, 5.006], [4.668, 5.917, 9.698], [1.97, 4.748, 4.499], [0.178, 6.527, 0.724], [6.192, 5.957, 2.406], [10.182, 0.581, 9.158], [8.49, 10.943, 1.968], [8.791, 4.444, 9.068], [1.824, 1.952, 9.253], [2.025, 7.247, 2.985], [10.333, 8.794, 8.36]], "Ti": [[1.188, 9.571, 10.332], [8.943, 9.811, 5.442], [3.993, 8.328, 0.789], [9.483, 2.206, 2.263], [0.079, 6.094, 8.79], [9.766, 4.175, 4.993], [2.326, 9.089, 7.222], [1.474, 1.461, 1.031]]}}, "structure_relaxed_by_dft": {"cubic_cell_side_angstrom": 11.194, "positions_angstrom": {"B": [[3.566, 11.014, 9.133], [9.757, 8.72, 0.983], [5.677, 3.513, 10.331], [2.704, 6.396, 7.888], [3.862, 1.643, 3.018], [4.111, 4.017, 2.857]], "Ge": [[7.948, 1.954, 10.748], [5.966, 10.446, 10.374], [7.135, 8.592, 1.094]], "O": [[2.048, 3.042, 8.097], [1.149, 11.07, 0.162], [3.406, 5.605, 8.747], [9.876, 7.341, 8.822], [6.929, 2.006, 7.051], [5.855, 4.453, 6.846], [9.157, 3.51, 3.463], [1.139, 8.879, 5.918], [0.797, 8.592, 8.525], [0.553, 1.017, 8.858], [1.402, 6.071, 7.591], [2.732, 4.252, 5.854], [8.043, 1.15, 1.238], [3.235, 1.11, 9.346], [7.246, 9.971, 2.196], [6.677, 6.337, 3.879], [9.648, 1.217, 10.524], [7.044, 9.041, 10.59], [4.819, 10.492, 9.052], [9.655, 10.062, 1.18], [10.942, 8.173, 0.501], [8.263, 2.964, 9.267], [8.722, 7.855, 1.212], [2.164, 6.365, 4.333], [4.896, 9.936, 0.558], [8.117, 8.382, 4.72], [3.226, 10.478, 6.328], [10.313, 10.1, 9.447], [5.92, 7.423, 1.607], [10.422, 9.941, 4.467], [0.759, 6.131, 10.473], [1.688, 10.83, 4.219], [8.213, 0.257, 5.687], [2.093, 1.654, 5.839], [3.433, 7.873, 2.479], [9.219, 0.581, 3.166], [6.856, 6.881, 6.393], [9.274, 2.804, 6.102], [2.316, 8.67, 0.112], [5.943, 6.291, 8.788], [3.974, 0.881, 4.158], [8.129, 5.158, 7.828], [4.66, 2.769, 2.871], [5.0, 4.674, 10.687], [8.957, 5.799, 5.114], [7.012, 0.56, 10.033], [2.775, 4.114, 3.237], [1.342, 6.402, 1.813], [9.645, 9.267, 7.034], [0.4, 4.366, 4.646], [9.002, 3.321, 0.76], [8.494, 5.343, 10.407], [6.476, 2.922, 0.041], [4.33, 2.369, 6.843], [5.494, 3.059, 9.051], [1.624, 2.566, 10.76], [4.354, 7.194, 10.659], [7.462, 5.302, 1.641], [0.093, 2.056, 2.008], [4.845, 5.122, 2.488], [2.969, 1.34, 2.024], [0.988, 8.472, 3.288], [10.137, 5.643, 1.234], [9.305, 0.846, 7.885], [2.508, 10.118, 8.998], [3.246, 7.584, 7.419], [10.414, 4.502, 8.742]], "Si": [[2.802, 0.352, 5.157], [5.7, 2.95, 7.465], [0.772, 9.531, 4.475], [8.428, 1.527, 6.696], [2.802, 2.86, 6.671], [6.662, 5.713, 7.471], [8.749, 4.932, 0.753], [7.7, 6.847, 5.012], [4.673, 5.928, 9.718], [1.974, 4.76, 4.511], [0.18, 6.543, 0.723], [6.214, 5.963, 2.399], [10.203, 0.585, 9.182], [8.515, 10.96, 1.967], [8.816, 4.441, 9.084], [1.82, 1.959, 9.271], [2.027, 7.27, 2.997], [10.356, 8.817, 8.385]], "Ti": [[1.196, 9.593, 10.357], [8.959, 9.82, 5.459], [3.996, 8.339, 0.795], [9.496, 2.21, 2.271], [0.069, 6.08, 8.813], [9.792, 4.167, 4.987], [2.333, 9.122, 7.248], [1.464, 1.476, 1.029]]}}, "run_times": ["melt and quench on the learned potential PET-MAD-S 1.6 (with VASP's single points, to correct its pressure), 6 runs (99 to 102 atoms): 3,708 to 4,432 s each on 4 vCPUs (Intel Xeon).", "r²SCAN+rVV10 relaxation in VASP, 6 runs (99 to 102 atoms): 488 to 2,648 s each on 16 vCPUs (AMD EPYC, Intel Xeon).", "r²SCAN response to a field in VASP, 4 runs (99 to 102 atoms): 1,900 to 2,321 s each on 16 vCPUs (AMD EPYC).", "r²SCAN response to a field in VASP (again, by damped steps, as the Born charges had missed their sum rule), 2 runs (100 to 102 atoms): 1,463 to 2,174 s each on 16 vCPUs (AMD EPYC, Intel Xeon).", "r²SCAN+rVV10 force constants in VASP, 4 runs (99 to 102 atoms): 992 to 2,280 s each on 16 vCPUs (AMD EPYC, Intel Xeon).", "r²SCAN+rVV10 elastic constants in VASP, 6 runs (99 to 102 atoms): 1,369 to 2,882 s each on 16 vCPUs (AMD EPYC, Intel Xeon).", "HSE06 levels in VASP, 4 runs (99 to 102 atoms): 214 to 334 s each on 16 vCPUs (AMD EPYC, Intel Xeon).", "r²SCAN optical spectrum in VASP, 4 runs (99 to 102 atoms): 715 to 989 s each on 16 vCPUs (AMD EPYC)."]}